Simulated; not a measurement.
{"fragment": "Hf(cyclo[CCHCHCHCH])(CH3)2Cp", "formula": "HfC12H15", "abbreviations": {"Cp": "cyclopentadienyl, C5H5"}, "face": "HfSi(210)", "about": "Part of a network of reactions for the thermal atomic layer deposition of HfSi on itself. The slab was cut from the crystal at rev-vdW-DF2's lattice (a = 6.878, b = 3.778, c = 5.234 Å), and is 6.0 Å thick, with its lowest 42% of atoms held and Si outermost. In rev-vdW-DF2 it had the lowest surface energy of 39 endings of 9 low-index faces that aren't polar, each in its smallest cell, at chemical potentials midway between those of the film's equilibria with its two neighbouring solids. In rev-vdW-DF2's tests of this slab with Cl, CO and an adatom, a finer k-mesh than the energies' moved an energy of adsorption by up to 0.004 eV (0.2%), a wider cell (where the site was the same) by 0.009 eV (0.5%), and more held layers by 0.07 eV (4.1%), where the percentages are of those energies' mean size.", "method": "Plane-wave PAW DFT. rev-vdW-DF2 made the structures and vibrations, from starts that learned potentials proposed, and r²SCAN+rVV10, optB88-vdW and RPBE are single points on those structures. optB88-vdW is close kin to rev-vdW-DF2, so their agreement shows little, and RPBE has no dispersion, so it binds large fragments too weakly. A star marks what is adsorbed. Each fragment is alone in its cell on a clean face, where a film that grows is crowded and rough. Energies are electronic, with no zero-point energy unless they say so. The slab is Hf48Si48, with its lowest 40 atoms held, in a cell of 2.14 nm² by 25 Å, with a dipole correction. Its k-mesh is 2×2 shifted for structures and 2×2 shifted for energies, which are extrapolated from a Gaussian smearing of 0.2 eV. Each energy had a search for lower electronic states. rev-vdW-DF2's also tested for a magnet, and the other methods have spin only where it found one. Free molecules and solids were relaxed in rev-vdW-DF2 too, in cells and meshes of their own, and each method has one cutoff for them and the slab. Atoms count as bonded within 1.22 times the sum of their covalent radii plus 0.1 Å, and hollows of different stacking aren't told apart. Wavenumbers are with the slab held still, so by the reduced mass the stretch of a bond to one of its atoms is too low, by up to about half where that atom is much the lighter.", "search": "The learned potential PET-MAD relaxed 112 starts, which were made by docking it at random sites. It then tried 96 changes to the lowest. Another learned potential relaxed 144 more starts. DFT relaxed 4 of the proposed structures.", "known_errors": ["Against 9 binding energies of H, O and small molecules on Ru, Rh and Ir, derived from measurements, the mean absolute error was 0.33 eV (29% of the mean size) in rev-vdW-DF2, 0.49 (43%) in r²SCAN+rVV10, 0.33 (29%) in optB88-vdW and 0.29 (25%) in RPBE. In rev-vdW-DF2, all of them were too strong. RPBE's error is mostly that of NH₃ and two alkanes, which it binds too weakly or not at all. In rev-vdW-DF2, 7 differences between them of over 0.2 eV (0.61 on average) were 25% off, and 100% had the right sign. So rev-vdW-DF2 missed our pass mark (0.2 eV and 25%, with differences under 50% off and 85% right in sign). Trends between faces are barely tested. No measured case had a halogen, a precursor or a large ligand, or was on Mo or a compound.", "In all 26 whole reactions that were checked against tabulated enthalpies (of metal halides, carbonyls and RuO₄), all four methods put the way from the gaseous precursor to the film too far uphill, by a mean 1.6 to 1.9 eV a molecule (47% to 57% of the mean size). Their spread doesn't show this error, and how it's shared among the steps is unknown.", "A random 75 early fragments were searched again, about three times as hard and from another seed. In rev-vdW-DF2 that found a state over 0.1 eV lower (3% of a mean formation energy) in 6 of them, by at most 0.8 eV. The larger ones among them had had about 50 to 65 starts on PET-MAD, where later ones have 112."], "first_starts_that_became_something_else_on_PET-MAD": {"Hf([CH]1[CH][CH][C]([CH]2[CH][CH][CH][CH]2)[CH]1)(CH3)2*": 5, "Hf(cyclo[CCHCHCHCH])(CH3)(Cp)* + CH3*": 3, "Hf(CH3)2(Cp)* + cyclo[CCHCHCHCH]*": 2, "Hf([CH]1[CH][CH][C]([CH]2[CH][CH][CH][CH]2)[CH]1)(CH3)* + CH3*": 1, "others": 3}, "formation_energy_eV": {"reaction": "Hf(solid) + 12 CH4(g) → Hf(cyclo[CCHCHCHCH])(CH3)2(Cp)* + 16.5 H2(g)", "rev-vdW-DF2": 9.36, "r²SCAN+rVV10": 10.6, "optB88-vdW": 9.3, "RPBE": 13.5, "range": "4.20 eV, 39% of their mean size (1.30 eV without RPBE)", "signs": "agree"}, "in_rev-vdW-DF2": {"bonded": "Hf to 3 Hf and 2 Si; C to 1 Hf (×5); H to 1 Hf (×3); C to 1 Hf and 1 Si; C to 2 Hf", "bonds_to_the_slab_Å": {"Hf1–Si(s)": [2.79, 2.88], "Hf1–Hf(s)": [3.47, 3.62, 3.76], "C6–Hf(s)": [2.36], "H8–Hf(s)": [2.21], "C16–Hf(s)": [2.72], "H17–Hf(s)": [2.22], "C20–Si(s)": [1.98], "C20–Hf(s)": [2.49], "C21–Hf(s)": [2.53], "C23–Hf(s)": [2.56], "C25–Hf(s)": [2.51], "C27–Hf(s)": [2.4, 2.61], "H28–Hf(s)": [2.21]}, "own_bonds_Å": {"Hf1–C2": 2.31, "Hf1–C6": 2.47, "Hf1–C10": 2.56, "Hf1–C12": 2.53, "C10–C12": 1.42, "Hf1–C14": 2.5, "C12–C14": 1.41, "Hf1–C16": 2.5, "C14–C16": 1.44, "Hf1–C18": 2.56, "C10–C18": 1.41, "C16–C18": 1.43, "Hf1–C20": 2.46, "C20–C21": 1.45, "C21–C23": 1.41, "C23–C25": 1.42, "C20–C27": 1.46, "C25–C27": 1.43}, "bader_charge_e": -1.16, "bader_charges_e": {"Hf1": 1.9, "C2": -0.41, "C6": -0.62, "C10": -0.1, "C12": -0.14, "C14": -0.17, "C16": -0.28, "C18": -0.12, "C20": -0.85, "C21": -0.14, "C23": -0.12, "C25": -0.14, "C27": -0.31}, "work_function_eV": {"clean": 4.4, "with_it": 3.96}, "d_band_centre_of_the_bonded_atoms_when_clean_eV": 1.39, "largest_move_of_a_slab_atom_Å": 0.27, "wavenumbers_cm-1": "49 62 90 104 106 119 129 165 191 202 211 224 236 255 267 274 281 306 336 357 379 388 423 457 577 588 596 600 619 627 646 766 777 786 806 812 813 820 823 852 866 876 904 917 971 983 1036 1039 1042 1059 1071 1098 1121 1131 1148 1209 1214 1267 1298 1331 1343 1369 1384 1388 1390 1409 1412 1418 1426 2688 2720 2773 2899 2960 2970 2983 3017 3108 3117 3135 3135 3146 3150 3165", "poses_and_their_eV_above_it_on_the_structures_mesh": [["Hf to 3 Hf and 2 Si; C to 1 Hf (×5); H to 1 Hf (×3); C to 1 Hf and 1 Si; C to 2 Hf", 0.0], ["Hf to 1 Hf and 1 Si; C to 1 Hf (×5); H to 1 Hf; C to 1 Hf and 1 Si", 0.06], ["Hf to 1 Hf and 1 Si; C to 1 Hf (×4); H to 1 Hf; C to 1 Hf and 1 Si; C to 2 Hf", 0.09], ["Hf to 2 Hf and 1 Si; C to 1 Hf (×5); H to 1 Hf; C to 2 Hf", 0.35]], "structure_Å": "Hf1 0.00 0.00 1.94; C2 -1.69 -0.14 3.51; H3 -1.84 -1.15 3.94; H4 -2.65 0.16 3.04; H5 -1.52 0.56 4.35; C6 -0.95 2.27 2.17; H7 -0.26 2.28 3.04; H8 -0.79 3.33 1.83; H9 -1.97 2.21 2.57; C10 1.03 -0.75 4.17; H11 0.38 -1.13 4.95; C12 1.39 0.61 3.97; H13 1.06 1.45 4.58; C14 2.23 0.69 2.83; H15 2.71 1.58 2.44; C16 2.39 -0.64 2.32; H17 3.29 -0.95 1.74; C18 1.66 -1.52 3.17; H19 1.61 -2.60 3.06; C20 -1.02 -2.19 1.49; C21 -0.91 -3.51 2.09; H22 0.02 -4.05 2.27; C23 -2.20 -4.01 2.36; H24 -2.43 -4.96 2.84; C25 -3.16 -3.05 1.93; H26 -4.24 -3.10 2.08; C27 -2.45 -1.96 1.34; H28 -2.93 -0.95 1.26; Si(s) 0.16 0.31 -0.83; Hf(s) -2.44 -0.56 -0.86; Hf(s) 2.59 -1.02 -0.37; Hf(s) -1.16 2.49 -0.17; Si(s) 0.16 -2.04 -0.09; Hf(s) -1.99 -3.75 -0.18"}, "notes_on_the_results": {"doubts": ["It has a ring that lies on the slab, and holds its Hf by only one carbon, so it's well on the way to splitting."]}, "run_times": ["a search for a fragment's poses with the learned potential PET-MAD (124 atoms): 3,284 s on 16 vCPUs (Intel Xeon).", "relaxations with a learned potential, and not DFT (124 atoms): 48 s on one shared H100.", "rev-vdW-DF2 relaxation of a slab, 5 runs (96 to 124 atoms): 89 to 2,104 s each on 16 vCPUs (AMD EPYC, Intel Xeon).", "rev-vdW-DF2 single point on a slab, with a search for lower electronic states, 4 runs (96 to 124 atoms): 130 to 388 s each on 16 vCPUs (AMD EPYC, Intel Xeon).", "r²SCAN+rVV10 single point on a slab, with a search for lower electronic states, 2 runs (96 to 124 atoms): 327 to 472 s each on 16 vCPUs (AMD EPYC, Intel Xeon).", "optB88-vdW single point on a slab, with a search for lower electronic states, 2 runs (96 to 124 atoms): 138 to 197 s each on 16 vCPUs (Intel Xeon).", "RPBE single point on a slab, with a search for lower electronic states, 2 runs (96 to 124 atoms): 66 to 99 s each on 16 vCPUs (AMD EPYC, Intel Xeon).", "rev-vdW-DF2 force constants of an adsorbate by finite differences in the DFT code, 5 runs (124 atoms): 1,814 to 3,167 s each on 16 vCPUs (AMD EPYC, Intel Xeon)."]}